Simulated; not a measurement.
{"formula": "Sr2Pd3Sn2", "space_group": "C2/m", "property": "Mössbauer parameters", "of": {"nucleus": "119Sn"}, "method": {"name": "r²SCAN", "program": "dft", "known_error": "In our tests its isomer shifts missed 27 measured ones by 0.12 mm/s on average, and its splittings were typically a quarter off, and too large for tin(II)."}, "notes": ["The parameters are for atoms at rest. Velocities are for the γ ray of 23.87 keV. The splitting has the sign of eQVzz, for the excited level's tabulated quadrupole moment Q of −132 mb (Stone, IAEA, INDC(NDS)-0833, 2021).", "The isomer shift is against CaSnO₃ or SnO₂, from the density at the nucleus by a straight line that is fitted to the measured shifts of 27 sites. How well it ranks similar crystals hasn't been tested.", "Spin–orbit coupling is left out, which can move the gradients at and beside Sn. In our tests it moved some heavy elements' by next to nothing, and Bi's in Bi₂Se₃ by over half."], "structure": {"cell": {"a": 11.935, "b": 4.252, "c": 7.442, "beta": 113.92}, "sites": [["Sr", "4i", 0.3731, 0, 0.2508], ["Pd", "2a", 0, 0, 0], ["Pd", "4i", 0.1548, 0, 0.4284], ["Sn", "4i", 0.3558, 0, 0.7863]], "relaxed_in": "r²SCAN", "starting_structure": "a calculated one from the Alexandria database"}, "values": {"sites": {"Sn": {"isomer_shift_mm_per_s": 1.82, "quadrupole_splitting_mm_per_s": 0.55, "Vzz_1e21_V_per_m2": -6.45, "asymmetry": 0.34, "Vzz_axis": "at 63° to its shortest bond (to Pd)"}}}, "ground_state": {"method": "r²SCAN", "program": "dft", "energy_above_hull_meV_per_atom": 80, "magnetic_order": "none"}, "notes_on_the_results": {"notes": ["By Löwdin's projections, Sn's valence shell holds 1.34 s and 2.93 p electrons, of which the p orbital along the axis of Vzz holds 1.10 electrons, and the two across it 0.92 each on average. These counts move charge from anions to cations, so they compare only between sites with like neighbours, and to about 0.03 electron. In our tests an imbalance of under 0.2 electron followed the gradient poorly. In a few test crystals an s electron was worth about +3.6 mm/s of shift, and a p electron −0.4."]}, "run_times": {"this_property": ["r²SCAN single point with electric field gradients, 2 runs (7 atoms): 18 s (1,215 k-points) and 27 s (2,400 k-points) on 16 vCPUs (AMD EPYC).", "r²SCAN single point (7 atoms, 525 k-points): 13 s on 16 vCPUs (AMD EPYC).", "Together these used 15 vCPU-minutes."]}}